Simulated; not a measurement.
{"formula": "Pt9CuAl2", "space_group": "P4/mmm", "property": "optical response and colour of a metal", "method": {"name": "r²SCAN", "program": "dft", "known_error": "In our tests on 21 metals, its reflectance near 633 nm missed the measured one by 4 percentage points in the median, but by 19 to 28 in copper, TiN and AuAl₂, and in an earlier test by 38 in VN."}, "notes": ["The spectrum is that of independent particles, without local fields or spin–orbit coupling. The free electrons' damping isn't calculated, but taken as 0.1 eV. The transitions between bands are smeared by 0.1 eV, and their lifetimes, which would smooth peaks and dips, are left out.", "A reflectance is a flat surface's at normal incidence, and the colour is that of its mirror reflection in daylight. They and ε are means over polarisations. The film is free-standing and has that mean ε, and the sunlight is AM1.5G. The sphere is far smaller than the wavelength, and a value for a range is a mean over photon energy. The dip is the lowest clear local minimum from 390 to 750 nm, and its place is only rough.", "The lowest plasmon is taken as the first energy at which ε₁ rises through zero with an ε₂ under 2, or under 5 if that zero is sharp. The strongest peak of energy loss can lie far higher. Over 8 eV ε₁ often grazes zero, so the plasmon can be many eV wide, and another zero could have counted. Its energy hasn't been tested against measurement."], "structure": {"cell": {"a": 3.881, "c": 11.657}, "sites": [["Pt", "1a", 0, 0, 0], ["Pt", "2e", 0, 0.5, 0.5], ["Pt", "2g", 0, 0, 0.334], ["Pt", "4i", 0, 0.5, 0.167], ["Cu", "1c", 0.5, 0.5, 0], ["Al", "2h", 0.5, 0.5, 0.3291]], "relaxed_in": "r²SCAN", "starting_structure": "a calculated one from the Alexandria database"}, "values": {"unscreened_plasma_energy_of_free_electrons_eV": 5.17, "least_unscreened_plasma_energy_over_polarisations_eV": 4.57, "polarisation_of_plasmon_and_onset": "across c", "lowest_plasmon_eV": 20.76, "interband_onset_eV": null, "reflectance_percent": {"450 nm": 64, "550 nm": 66, "633 nm": 62, "650 nm": 60}, "permittivity_at_633_nm": {"ε1": 0.53, "ε2": 35}, "dip_in_reflectance": {"wavelength_nm": 700, "reflectance_percent": 58}, "interband_ε2": {"0.5 eV": 71, "0.75 eV": 46, "1 eV": 39, "1.25 eV": 27, "1.5 eV": 25, "2 eV": 35, "3 eV": 12, "5 eV": 5.6}, "colour_CIELAB": {"L*": 85, "a*": -2, "b*": 1, "C*": 2}, "sunlight_absorbed_by_an_opaque_piece_percent": 34, "daylight_through_a_10_nm_film_percent": 14, "width_of_hyperbolic_range_eV": 0.0, "absorption_of_a_small_sphere_in_water_um2_per_um3": {"400 to 700 nm": 13, "700 to 1350 nm": 4.6}, "mean_interband_ε2_from_800_to_2500_nm": 39}, "ground_state": {"method": "r²SCAN", "program": "dft", "energy_above_hull_meV_per_atom": 27, "magnetic_order": "none"}, "notes_on_the_results": {"notes": ["The free electrons' plasma energy is 5.17 eV (5.4 across c and 4.6 along c). The plasmon is given for light polarised across c, where the crystal conducts best. That polarisation's ε₁ first rises through zero at 1.77 eV, but with an ε₂ of 26 that is too damped to count as a plasmon. The lowest zero that is sharp, or has little loss, is the plasmon at 20.76 eV.", "Up to 8 eV, the mean ε₂ of the transitions between bands has a local peak of 35 at 2.0 eV. For light polarised across c, the ε₂ of the transitions between bands is already over 1 at 0.3 eV, the lowest energy that is looked at, so no onset is given. A clear window, in which it stays under 1 just above the plasmon, is looked for only where the plasmon lies under 5 eV.", "At 633 nm, depending on the polarisation, it reflects 61% across c and 64% along c, a contrast of 4 points by the unrounded values.", "The absorption of a small sphere of it in water has no strong, clear peak between 0.5 and 5 eV, but rises to 82 μm² per μm³ by 5 eV. The sphere's plasmon needs ε₁ near −3.5 and a small ε₂.", "From 1.47 eV to 1.77 eV, ε₁ is negative for one polarisation and positive for another. But to count as hyperbolic it has to be larger in size than ε₂ in both, and no such range is 0.05 eV wide. Within that stretch it comes nearest at 1.56 eV, where ε is −2.9 + 26i across c and 3.0 + 27i along c."]}, "run_times": {"this_property": ["r²SCAN single point with independent-particle optics (12 atoms, 384 k-points, 192-point k-mesh for the optics, 195 bands, k·p interpolation between the k-points): 60 s on 4 vCPUs (AMD EPYC)."]}}